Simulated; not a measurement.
{"formula": "MgNiAl4O8", "space_group": "R3m", "property": "refractive index and optical absorption", "method": {"name": "r²SCAN+U by independent particles, moved to HSE06's gap, without excitons, local fields, phonons or spin–orbit coupling", "program": "dft", "known_error": "We have no test on magnets, and in our tests on 54 other crystals with direct gaps over 1.2 eV, it missed the refractive index measured below the gap by 3% on average."}, "notes": ["In a magnet one shift for all transitions is crude, and those within an ion's own shell, which colour many such crystals, are missing.", "The onsets share the error of HSE06's gap. In our tests on 44 magnetic insulators of 3d metals, HSE06 missed the measured gap, mostly an edge of absorption, by 0.7 eV on average, and was usually too wide.", "The remaining notes are on the crystal's structure and ground state.", "In our tests on oxides of divalent Mn or Ni, the gap in r²SCAN with a U was mostly too narrow, by up to 1.8 eV.", "r²SCAN+U can choose the wrong magnetic order, or give one to a crystal that really has none."], "values": {"refractive_index_at_long_wavelengths": 1.74, "electronic_permittivity": 3.02, "refractive_index_at_589_nm": 1.76, "refractive_index_at_589_nm_by_polarisation": {"across c": 1.75, "along c": 1.77}, "birefringence_at_long_wavelengths": 0.024, "birefringence_at_589_nm": 0.028, "abbe_number": 61, "onset_of_direct_absorption_at_1_per_μm_eV": 5.44, "onset_above_band_gap_eV": 0.27, "onset_of_direct_absorption_at_10_per_μm_eV": 5.65, "direct_absorption_at_589_nm_per_μm": 0, "efficiency_of_an_ideal_solar_cell_0.5_μm_thick_by_direct_absorption_percent": 0.0}, "structure": {"cell": {"a": 5.691, "c": 14.063}, "sites": [["Mg", "3a", 0, 0, 0], ["Ni", "3a", 0, 0, 0.3759], ["Al", "3a", 0, 0, 0.7565], ["Al", "9b", 0.1624, 0.8376, 0.2114], ["O", "3a", 0, 0, 0.1376], ["O", "3a", 0, 0, 0.6229], ["O", "9b", 0.1612, 0.8388, 0.4693], ["O", "9b", 0.1797, 0.8203, 0.9494]], "relaxed_in": "r²SCAN+U (U = 2.4 eV on Ni)", "starting_structure": "a calculated one from the Alexandria database"}, "ground_state": {"method": "r²SCAN+U", "program": "dft", "energy_above_hull_meV_per_atom": 36, "magnetic_order": "antiferromagnetic"}, "notes_on_the_results": {"notes": ["Every transition is moved up by 0.94 eV, which makes the least direct gap 5.17 eV, as in HSE06. That is also its band gap.", "The transition across r²SCAN+U's least direct gap is weak: its Kane energy 2|p|²/m is 0.01 eV, as a mean over polarisations (0.02 across c and 0.00 along c). That is summed over the 2 transitions within about 0.03 eV of the lowest. The first transition at that point whose mean Kane energy is 1 eV or more lies 1.41 eV higher.", "The polarisations' onsets lie close together: their spread, from where one reaches 1 per μm to where all do, is 0.02 eV.", "Up to 12 eV, the mean ε₂, smoothed, has peaks of 0.74 at 5.7 eV and 1.9 at 7.2 eV."]}, "run_times": {"this_property": ["HSE06 single point with band energies (28 atoms, 25 k-points, bands at 5 k-points, spin-polarised): 79 s on 16 vCPUs (AMD EPYC).", "r²SCAN+U single point with independent-particle optics, 2 runs (28 atoms, 200 k-points, spin-polarised): 42 s (1 k-point for the optics, 52 empty bands) and 9.0 min (76 empty bands) on 16 vCPUs (AMD EPYC).", "Together these used 2.9 vCPU-hours."]}}